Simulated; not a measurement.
{"formula": "Cd2ZnSe2S", "space_group": "Cmc2_1", "property": "surface energy and band edges", "of": {"face": "(1 1 0)", "termination": "ZnS, with CdSe at 0.12 Å beneath it as cut"}, "method": {"name": "r²SCAN+rVV10 on a slab, with HSE06 for the band edges that are marked so", "program": "dft", "known_error": "In our tests on ten faces, ionisation energies were on average 0.4 eV off in HSE06 and 0.8 in r²SCAN, and up to 1.1 and 1.7 too low (MgO), and seven faces' affinities 0.3 and 0.4 eV off on average, and up to 0.9 and 1.2; the surface energy is untested."}, "notes": ["The cut breaks 4.1 Cd–Se (2.64 Å) and 4.1 Zn–S (2.33 Å) bonds per nm², for the two new faces together.", "The slab is bare and stoichiometric. A learned potential (PET-OMat) chose its cut and starting positions, from which r²SCAN+rVV10 relaxed it, with its middle held. A reconstruction may have been missed.", "The remaining notes are on the crystal's structure and ground state.", "The gap in r²SCAN+rVV10 is typically 20 to 30% too narrow, by our tests."], "values": {"surface_energy_J_per_m2": 0.51, "ionisation_energy_eV": 6.05, "electron_affinity_eV": 4.57, "ionisation_energy_hse06_eV": 6.36, "electron_affinity_hse06_eV": 4.34, "gap_at_face_eV": 1.47, "tensile_surface_stress_averaged_over_directions_N_per_m": 0.0, "outer_atoms_move_out_from_slab_middle_A": {"Zn": -0.53, "S": 0.07}}, "structure": {"cell": {"a": 12.505, "b": 7.166, "c": 6.708}, "sites": [["Cd", "8b", 0.1588, 0.1754, 0], ["Zn", "4a", 0, 0.3515, 0.4833], ["Se", "8b", 0.1557, 0.1793, 0.6059], ["S", "4a", 0, 0.3563, 0.1348]], "relaxed_in": "r²SCAN+rVV10", "starting_structure": "a calculated one from the Alexandria database", "slab": {"atoms": 36, "thickness_A": 18.7, "surface_cell": {"a": 6.71, "b": 7.21, "gamma": 90.0}}}, "ground_state": {"method": "r²SCAN+rVV10", "program": "dft", "energy_above_hull_meV_per_atom": 22, "magnetic_order": "none"}, "run_times": {"this_property": ["The learned potential PET-OMat, first guess at the structure, which DFT may not use (12 atoms): 10 s on 4 vCPUs (AMD EPYC).", "The learned potential PET-OMat, screening and relaxations of candidate slabs, 3 runs (at most 128 atoms): from 41 s (1 face) to 4.1 min (12 faces) on 16 vCPUs (Intel Xeon), summing to 5.5 min.", "r²SCAN+rVV10 relaxation in a fixed cell, 2 runs (cell with vacuum): 1.7 min (24 atoms, 9 k-points, 4 steps) and 1.7 min (36 atoms, 6 k-points, 6 steps) on 4 vCPUs (Intel Xeon).", "r²SCAN+rVV10 single point, 5 runs: from 11 s (12 atoms, 36 k-points) to 82 s (36 atoms, 6 k-points, cell with vacuum) on 4 vCPUs, summing to 2.7 min.", "r²SCAN+rVV10 relaxation in a fixed cell, 4 runs (cell with vacuum): from 23 s (24 atoms, 9 k-points, 5 steps) to 52 s (60 atoms, 6 k-points, 6 steps) on 16 vCPUs, summing to 2.3 min.", "r²SCAN+rVV10 single point, 3 runs (cell with vacuum): from 17 s (36 atoms, 9 k-points) to 40 s (60 atoms, 6 k-points) on 16 vCPUs (AMD EPYC), summing to 78 s.", "r²SCAN+rVV10 single point, 4 runs (cell with vacuum): from 27 s (24 atoms, 4 k-points) to 41 s (24 atoms, 9 k-points) on 4 vCPUs (AMD EPYC), summing to 2.1 min.", "r²SCAN+rVV10 single point with band energies, 3 runs (cell with vacuum): from 26 s (36 atoms, 9 k-points, bands at 16 k-points) to 1.8 min (60 atoms, 6 k-points, bands at 14 k-points) on 16 vCPUs (AMD EPYC), summing to 2.9 min.", "r²SCAN+rVV10 single point with band energies, 2 runs (12 atoms, bands at 1 k-point): 14 s (3×3×3 k-mesh) and 18 s (64 k-points) on 4 vCPUs (AMD EPYC).", "HSE06 single point (12 atoms, 64 k-points): 32 s on 16 vCPUs (AMD EPYC).", "HSE06 single point, 3 runs (cell with vacuum): from 29 s (24 atoms, 4 k-points) to 42 s (36 atoms, 2 k-points) on 16 vCPUs, summing to 1.8 min.", "Together these used 4.4 vCPU-hours.", "These runs were for 3 cuts of its faces together."]}}